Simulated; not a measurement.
{"formula": "KCuPaS4", "space_group": "P2_1/m", "property": "orbital make-up of the electronic states", "method": {"name": "r²SCAN, with Löwdin's projections of the states", "program": "our DFT code", "known_error": "In our tests on 61 crystals, our DFT code and VASP agreed within 0.05 eV on a centre and 1 point on a share nine times in ten, but another choice of orbitals often changes a share by 10 to 60% of itself, and typically moves a centre by 0.1 eV, or by 0.3 for an early metal's d and 0.7 for a metal's p."}, "notes": ["Our DFT code projects the states on free atoms' orbitals, made orthogonal by Löwdin's method, and our own script averages over energy, so counts and shares are approximate.", "A shell's centre is the mean energy of the middle 80% of its filled states, over all its element's atoms, and its marks are the means around their 10% and 90% points. Its count includes its share of the bonds, so a formally empty shell has one too.", "Energies are from the Fermi level, and states are counted down to −12 eV, or −17 for K 3p, Pa 6d and S 3p. A shell may have gaps between its marks, so its centre is a mean and needn't be a level. Weight in a distant band can pull a mark far out, and the centre too.", "In reality the 5f states of Pa are much changed by spin–orbit coupling and by correlation, which are left out, so their figures are only a rough guide.", "Densities of states are of both spins, and are converged to about 5%, except beside narrow peaks and in dips. Those at the Fermi level are averaged over about 0.1 eV, so beside a steep edge they take in its tail.", "The empty d shell of K isn't projected on, though those of Ca, Sr and Ba are. So the other atoms' figures take in part of that weight, and can read up to about a fifth higher than they would beside one of those three.", "The rest of the states lies in shells that aren't named, such as most elements' outer s, or in no orbital, as between the atoms. Most metals' empty p shells aren't projected on, so their neighbours' counts and shares take in part of that weight.", "The d shell of Pa is wide enough to take in part of the neighbours' states, so its weight in the filled states and at the Fermi level can be too high.", "The remaining notes are on the crystal's structure and ground state.", "Few compounds of Pa have been made, so a missing competing phase is likelier than usual."], "values": {"filled_shells": {"K 3p": {"electrons_per_atom": 6.0, "centre_eV": -13.83, "lower_mark_eV": -14.0, "upper_mark_eV": -13.5}, "Cu 3d": {"electrons_per_atom": 9.5, "centre_eV": -2.87, "lower_mark_eV": -4.3, "upper_mark_eV": -1.2}, "Pa 6d": {"electrons_per_atom": 2.7, "centre_eV": null, "lower_mark_eV": null, "upper_mark_eV": -1.8}, "Pa 5f": {"electrons_per_atom": 1.7, "centre_eV": -1.96, "lower_mark_eV": -4.0, "upper_mark_eV": -0.7}, "S 3p": {"electrons_per_atom": 4.5, "centre_eV": -3.15, "lower_mark_eV": -5.2, "upper_mark_eV": -1.2}}, "states_at_the_fermi_level_per_eV_per_atom": 0.11, "mean_states_per_eV_per_atom_in_ranges_from_the_fermi_level": {"−1.5 to 0 eV": 0.56, "−0.3 to 0 eV": 0.11, "0 to 0.3 eV": 0.13, "0 to 1.5 eV": 1.04}, "shares_at_the_fermi_level_percent": {"S 3p": 50, "Pa 5f": 29, "Cu 3d": 13, "Pa 6d": 3, "the rest": 5}, "states_at_the_fermi_level_per_eV_per_atom_of_its_element": {"Cu 3d": 0.1, "Pa 6d": 0.025, "Pa 5f": 0.22, "S 3p": 0.097}}, "structure": {"cell": {"a": 6.641, "b": 5.644, "c": 8.864, "beta": 107.83}, "sites": [["K", "2e", 0.2476, 0.25, 0.4476], ["Cu", "2e", 0.7394, 0.25, 0.8241], ["Pa", "2e", 0.2322, 0.25, 0.938], ["S", "2e", 0.9309, 0.25, 0.0836], ["S", "2e", 0.9472, 0.25, 0.6667], ["S", "4f", 0.4812, 0.5171, 0.7973]], "relaxed_in": "r²SCAN", "starting_structure": "a calculated one from the Alexandria database"}, "ground_state": {"method": "r²SCAN", "program": "our DFT code", "energy_above_hull_meV_per_atom": 27, "magnetic_order": "none"}, "notes_on_the_results": {"notes": ["Part of Pa 6d lies far down, among the s bands, which pull its lower mark down to −13.1 eV, and can pull its centre too, which comes out at −5.36 eV, so neither is given as a value.", "Within 1.5 eV of the Fermi level the density of states, per eV and atom and averaged over about 0.1 eV, is highest (2.78) at +0.95 eV. Within 1.5 eV of the Fermi level it is lowest (0.11) at the Fermi level."]}, "run_times": {"this_property": ["Our DFT code, r²SCAN single point with density of states (14 atoms, 210 k-points, 1,056-point k-mesh for the density of states): 1.9 min on 16 vCPUs (Intel Xeon)."]}}